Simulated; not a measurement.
{"step": "CH2C(C)C(C)CH* → CH2CC* + CHCC*", "face": "Ru(10-11)", "about": "Part of a network of reactions for the thermal atomic layer deposition of Ru on itself. The slab was cut from the crystal at rev-vdW-DF2's lattice (a = 2.711, c = 4.276 Å), and is 6.5 Å thick, with its lowest 50% of atoms held. In rev-vdW-DF2 its surface energy is 10% above that of the lowest face that was tried, (0001). In rev-vdW-DF2's tests of this slab with Cl, CO and an adatom, a finer k-mesh than the energies' moved an energy of adsorption by up to 0.02 eV (1.0%), a wider cell (where the site was the same) by 0.008 eV (0.4%), and more held layers by 0.09 eV (4.8%), where the percentages are of those energies' mean size.", "method": "Plane-wave PAW DFT in our DFT code. rev-vdW-DF2 made the structures and vibrations, from starts that learned potentials proposed, and r²SCAN+rVV10, optB88-vdW and RPBE are single points on those structures. optB88-vdW is close kin to rev-vdW-DF2, so their agreement shows little, and RPBE has no dispersion, so it binds large fragments too weakly. A star marks what is adsorbed. Each fragment is alone in its cell on a clean face, where a film that grows is crowded and rough. Energies are electronic, with no zero-point energy unless they say so. The slab is Ru56, with its lowest 28 atoms held, in a cell of 0.93 nm² by 22.5 Å, with a dipole correction. Its k-mesh is 2×2 shifted for structures and 3×3 for energies, which are extrapolated from a Gaussian smearing of 0.2 eV. Each energy had a search for lower electronic states. rev-vdW-DF2's also tested for a magnet, and the other methods have spin only where it found one. Wavenumbers are with the slab held still, so by the reduced mass the stretch of a bond to one of its atoms is too low, by up to about half where that atom is much the lighter. Reactants and products are each at their lowest found, and apart, from runs that aren't among those timed here. Atoms count as bonded within 1.22 times the sum of their covalent radii plus 0.1 Å, and hollows of different stacking aren't told apart.", "search": "The learned potential PET-MAD began 18 scans and 40 guesses with the bonds half made, and refined the lowest, which it also tried at 24 other places. Another learned potential climbed from 32 copies of the lowest tops. DFT tried 1 of the lowest paths, and a lower one may exist. Moves between sites and conformers are taken to be faster than the step. One calculator jumped between all these structures, which is the likely cause of any warning on its trajectory's energy.", "known_errors": ["Against 15 barriers of small molecules on Ru, Rh, Ir and NiAl, derived from measurements (three are those of functionals that match molecular beams, one of them RPBE), the mean absolute error was 0.41 eV (46% of the mean size) in rev-vdW-DF2, 0.50 (55%) in r²SCAN+rVV10, 0.35 (39%) in optB88-vdW and 0.16 (18%) in RPBE. On average rev-vdW-DF2 put the 7 from the gas 0.56 eV (77%) too low, the 5 splittings on the surface 0.29 eV (31%) too low and the 3 recombinations 0.28 eV (22%) too high. In rev-vdW-DF2, 29 differences between them of over 0.2 eV (0.87 on average) were 58% off, and 86% had the right sign. So rev-vdW-DF2 missed our pass mark (0.2 eV and 25%, with differences under 50% off and 85% right in sign). RPBE met it. Trends between faces are barely tested. No measured case had a halogen, a precursor or a large ligand, or was on Mo or a silicide.", "A random 162 steps were searched again on PET-MAD alone, about three times as hard and from another seed. In rev-vdW-DF2 its top was over 0.1 eV lower (about 14% of a typical barrier) in 24, and that much higher in 11. Only 10 of the lower ones were converged saddles that lead to the products, and those were at most 0.5 eV lower.", "As a test of the program alone, VASP made r²SCAN+rVV10 single points on the same structures for 1099 steps of smaller fragments without spin. Its barriers differed from our DFT code's by a mean 0.004 eV (0.6% of their mean size), and by at most 0.03."], "outcome": "The top is a saddle that was converged on DFT's forces, with a negative curvature along its mode. DFT relaxations from its two sides gave the structures before and after it. Those could stop at 0.05 eV/Å, so either may be a shelf and no true minimum.", "top_above_the_reactants_eV": {"rev-vdW-DF2": 0.86, "r²SCAN+rVV10": 0.87, "optB88-vdW": 0.84, "RPBE": 0.86, "range": "0.03 eV, 3% of their mean size (0.03 eV without RPBE)"}, "reaction_energy_eV": {"rev-vdW-DF2": -0.16, "r²SCAN+rVV10": -0.31, "optB88-vdW": -0.21, "RPBE": -0.28, "range": "0.15 eV, 62% of their mean size (0.15 eV without RPBE)", "signs": "agree"}, "rates": {"about": "By transition-state theory, at kT/h over the highest in free energy of the top and the two sides, with no tunnelling, diffusion or count of equivalent paths. Where two fragments meet, a constant is per site, and is to be multiplied by both coverages. The adsorbate's atoms vibrate harmonically on a rigid slab, with imaginary modes and those under 50 cm⁻¹ raised to that, which understates the entropy of what is loosely bound.", "°C": [200, 300, 400], "forward": {"rev-vdW-DF2_zero_point_change_to_the_top_eV": -0.09, "rev-vdW-DF2_prefactor_over_the_top_at_300_°C_per_s": "2.1e+13", "log10_rate_constant_per_s": {"rev-vdW-DF2": [5.0, 6.5, 7.6], "r²SCAN+rVV10": [4.9, 6.4, 7.5], "optB88-vdW": [5.1, 6.7, 7.7], "RPBE": [5.0, 6.5, 7.6], "range": [0.2, 0.3, 0.2], "range_without_RPBE": [0.2, 0.3, 0.2]}}, "backward": {"rev-vdW-DF2_zero_point_change_to_the_top_eV": -0.04, "rev-vdW-DF2_prefactor_over_the_top_at_300_°C_per_s": "3.5e+12", "log10_rate_constant_per_s": {"rev-vdW-DF2": [2.1, 3.9, 5.2], "r²SCAN+rVV10": [0.4, 2.5, 4.0], "optB88-vdW": [1.7, 3.6, 5.0], "RPBE": [0.8, 2.9, 4.3], "range": [1.7, 1.4, 1.2], "range_without_RPBE": [1.7, 1.4, 1.2]}}}, "in_rev-vdW-DF2": {"apart": {"CH2C(C)C(C)CH*": "C to 4 Ru (×2); C to 1 Ru (×3); C to 2 Ru", "CH2CC*": "C to 4 Ru; C to 2 Ru; C to 1 Ru", "CHCC*": "C to 4 Ru; C to 2 Ru (×2)"}, "along_the_path": {"before": {"eV_against_the_top_on_the_structures_mesh": -0.87, "parting_C2–C5_Å": 1.48, "bonded": "C to 4 Ru (×2); C to 1 Ru (×3); C to 2 Ru"}, "top": {"eV_against_the_top_on_the_structures_mesh": 0.0, "parting_C2–C5_Å": 2.05, "bonded": "C to 4 Ru (×2); C to 2 Ru (×2); C to 1 Ru (×2)"}, "after": {"eV_against_the_top_on_the_structures_mesh": -0.64, "parting_C2–C5_Å": 2.94, "bonded": "C to 4 Ru (×2); C to 2 Ru (×3); C to 1 Ru"}}, "at_the_top": {"bonds_to_the_slab_Å": {"C1–Ru(s)": [2.02, 2.03, 2.36, 2.47], "C2–Ru(s)": [2.18, 2.33], "C3–Ru(s)": [2.07, 2.17], "C5–Ru(s)": [2.1], "C6–Ru(s)": [2.12, 2.15, 2.2, 2.26], "C7–Ru(s)": [2.23]}, "own_bonds_Å": {"C1–C2": 1.4, "C2–C3": 1.43, "C3–H4": 1.1, "C5–C6": 1.4, "C5–C7": 1.43, "C7–H8": 1.1, "C7–H9": 1.1}, "bader_charge_e": -1.55, "bader_charges_e": {"C1": -0.42, "C2": -0.21, "C3": -0.31, "H4": 0.08, "C5": -0.18, "C6": -0.49, "C7": -0.13, "H8": 0.05, "H9": 0.06}, "work_function_eV": {"clean": 5.2, "with_it": 4.82}, "d_band_centre_of_the_bonded_atoms_when_clean_eV": -1.38, "largest_move_of_a_slab_atom_Å": 0.13, "wavenumbers_cm-1": "520i 173 229 274 296 344 360 406 438 457 471 495 513 538 539 669 874 902 959 998 1015 1305 1345 1393 2939 3021 3029", "structure_Å": "C1 0.00 0.00 1.00; C2 1.29 -0.24 1.48; C3 2.48 0.56 1.57; H4 2.74 1.14 2.47; C5 1.41 -2.28 1.58; C6 0.26 -2.79 0.98; C7 2.69 -2.72 2.07; H8 2.71 -3.67 2.62; H9 3.30 -1.93 2.53; Ru(s) 1.52 1.34 -0.21; Ru(s) 1.51 -1.43 -0.33; Ru(s) -1.17 1.36 0.06; Ru(s) -1.14 -1.42 0.10; Ru(s) 3.76 -0.01 0.06; Ru(s) 1.48 -4.12 -0.27; Ru(s) -1.14 -4.11 0.08; Ru(s) 3.76 -2.78 0.11"}}, "run_times": ["a search for a fragment's poses with the learned potential PET-MAD (65 atoms): 512 s on 16 vCPUs (AMD EPYC).", "a search for a step's saddles with the learned potential PET-MAD (65 atoms): 231 s on 16 vCPUs (AMD EPYC).", "rev-vdW-DF2 search for a saddle and its ends in our DFT code, with the learned potential PET-MAD choosing the steps (65 atoms): 254 s on 16 vCPUs (AMD EPYC).", "rev-vdW-DF2 relaxation of a slab in our DFT code (56 atoms): 27 s on 16 vCPUs (AMD EPYC).", "rev-vdW-DF2 single point on a slab in our DFT code, with a search for lower electronic states, 3 runs (56 to 65 atoms): 19 to 218 s each on 16 vCPUs (AMD EPYC).", "r²SCAN+rVV10 single point on a slab in our DFT code, with a search for lower electronic states, 2 runs (56 to 65 atoms): 134 to 184 s each on 16 vCPUs (AMD EPYC, Intel Xeon).", "optB88-vdW single point on a slab in our DFT code, with a search for lower electronic states, 2 runs (56 to 65 atoms): 38 to 45 s each on 16 vCPUs (AMD EPYC).", "RPBE single point on a slab in our DFT code, with a search for lower electronic states, 2 runs (56 to 65 atoms): 28 to 65 s each on 16 vCPUs (AMD EPYC, Intel Xeon).", "searches for saddles and their ends with a learned potential, and not DFT (65 atoms): 10 s on one shared H100.", "rev-vdW-DF2 force constants of an adsorbate by finite differences in our DFT code, 2 runs (65 atoms): 659 to 675 s each on 16 vCPUs (Intel Xeon)."]}